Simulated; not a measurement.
{"formula": "ZnInAlSe4", "space_group": "I-4", "property": "infrared spectrum", "method": {"name": "r²SCAN+rVV10, from the harmonic vibrations at Γ and the Born charges, with the response to a field in r²SCAN", "program": "dft", "known_error": "In our tests of r²SCAN on 200 measured infrared and Raman lines of 41 crystals, half of the frequencies were within 1.6% and nine in ten within 7%, soft ones worst, but no intensity was compared with a measurement."}, "notes": ["By symmetry, the optical modes are 3A, seen in Raman spectra alone; and 5B + 5E, seen in both Raman and infrared spectra.", "Only a few kinds of bond are examined in naming a mode's motion, so it may also stretch others.", "The lines are at their harmonic, transverse frequencies. Stability away from Γ wasn't calculated. Intensities are areas, averaged over directions and for a mole of the formula as it's written. A relative one has the largest as 100, and is null where symmetry forbids the line. Brackets give the direction of the field that is absorbed. Only the main shares of the kinetic energy are given.", "The remaining notes are on the crystal's structure and ground state.", "The gap in r²SCAN+rVV10 is typically 20 to 30% too narrow, by our tests."], "structure": {"cell": {"a": 5.557, "c": 11.404}, "sites": [["Zn", "2a", 0, 0, 0], ["In", "2c", 0, 0.5, 0.25], ["Al", "2b", 0, 0, 0.5], ["Se", "8g", 0.2195, 0.2703, 0.6249]], "relaxed_in": "r²SCAN+rVV10", "starting_structure": "a calculated one from the Open Quantum Materials Database"}, "values": {"infrared_active_lines": 10, "strongest_line_cm-1": 343, "its_intensity_km_per_mol": 648, "total_intensity_km_per_mol": 1640, "highest_polar_longitudinal_frequency_cm-1": 385, "lines": [{"frequency_cm-1": 74, "symmetry": "E (⊥ c)", "relative_intensity": 0, "raman_active": true, "kinetic_energy": "Se 46%, Zn 27%, In 25%"}, {"frequency_cm-1": 97, "symmetry": "B (∥ c)", "relative_intensity": 1, "raman_active": true, "kinetic_energy": "Se 42%, Zn 35%, In 16%"}, {"frequency_cm-1": 105, "symmetry": "E (⊥ c)", "relative_intensity": 2, "raman_active": true, "kinetic_energy": "Se 74%"}, {"frequency_cm-1": 108, "symmetry": "B (∥ c)", "relative_intensity": 10, "raman_active": true, "kinetic_energy": "Se 58%, In 30%"}, {"frequency_cm-1": 140, "symmetry": "A", "relative_intensity": null, "raman_active": true, "kinetic_energy": "Se 100%"}, {"frequency_cm-1": 185, "symmetry": "A", "relative_intensity": null, "raman_active": true, "kinetic_energy": "Se 100%"}, {"frequency_cm-1": 190, "symmetry": "E (⊥ c)", "relative_intensity": 50, "raman_active": true, "kinetic_energy": "Zn 55%, Se 41%", "motion": "stretches Zn–Se"}, {"frequency_cm-1": 203, "symmetry": "A", "relative_intensity": null, "raman_active": true, "kinetic_energy": "Se 100%"}, {"frequency_cm-1": 211, "symmetry": "B (∥ c)", "relative_intensity": 7, "raman_active": true, "kinetic_energy": "Se 61%, In 29%"}, {"frequency_cm-1": 212, "symmetry": "B (∥ c)", "relative_intensity": 19, "raman_active": true, "kinetic_energy": "Se 63%, Zn 34%", "motion": "stretches Zn–Se"}, {"frequency_cm-1": 215, "symmetry": "E (⊥ c)", "relative_intensity": 22, "raman_active": true, "kinetic_energy": "Se 62%, In 37%"}, {"frequency_cm-1": 343, "symmetry": "E (⊥ c)", "relative_intensity": 100, "raman_active": true, "kinetic_energy": "Al 83%, Se 16%", "motion": "stretches Al–Se"}, {"frequency_cm-1": 367, "symmetry": "B (∥ c)", "relative_intensity": 42, "raman_active": true, "kinetic_energy": "Al 83%, Se 15%", "motion": "stretches Al–Se"}]}, "ground_state": {"method": "r²SCAN+rVV10", "program": "dft", "energy_above_hull_meV_per_atom": 2, "magnetic_order": "none"}, "notes_on_the_results": {"notes": ["The Born charges, as means over directions and each element's atoms, are 2.04 for Zn, 2.81 for In, 2.46 for Al and −1.83 for Se. A line's dipole needn't follow from the mean Born charges, since their principal values run from −2.37 to −1.06 for Se."]}, "run_times": {"this_property": ["r²SCAN+rVV10 finite-difference Γ-point phonons with their ground state (7 atoms, 75 k-points): 34 s on 16 vCPUs (AMD EPYC).", "r²SCAN DFPT permittivity and Born charges with their ground state (7 atoms, 75 k-points, further k-points of its own for the field's response): 12 s on 16 vCPUs (AMD EPYC).", "Together these used 12 vCPU-minutes."]}}